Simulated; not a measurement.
{"material": "amorphous Tb₀.₉B₀.₁O₁.₅ on 4H-SiC", "family": "amorphous insulators on GaN and silicon carbide", "design": {"channel": "4H-SiC", "host": "Tb", "guest": "B", "share": 0.1, "nitrogen": 0}, "what": "one periodic stack of amorphous Tb₀.₉B₀.₁O₁.₅ and 4H-SiC(0001), with two interfaces", "formula": "Tb34B4C120H24O69Si120", "method": "Quenched from the melt with the learned potential PET-MAD, and partly relaxed in r²SCAN (our DFT code) with the channel's inner planes held. The barriers use this stack's line-up, HSE06 edges for the channel, and dielectric-dependent PBE0 edges for the vibrating glass. The channel is two mirrored halves, whose backs are capped with hydrogen and face each other across a gap.", "check_against_measurements": {"summary": "Barriers for holes were compared with 18 photoemission values from three groups, mostly of simple oxides on GaN. A change of insulator within one group's values was 0.63 eV off, against 1.03 eV for predicting no change, but among the metal oxides alone it was hardly better than predicting no change. Barriers for electrons failed the same check (1.6 eV off, no better than no change), and oxynitrides, the interface's own dipole and the other properties are unchecked.", "properties": {"barrier for holes": {"bar": "missed, with an error in a change of 0.63 eV, where 0.5 was allowed and predicting no change gives 1.03", "least_change_taken_as_resolved": "0.65 eV"}}, "failed": {"barrier for electrons": "an error in a change of 1.63 eV, against a bar of 0.50 and 1.60 for predicting no change"}}, "known_limit": "Against 12 measured cases on GaN and SiC, ten of this method's conduction edges were within about 0.8 eV, as often high as low. MgO's was about 3 eV too low, and that of an oxide of Al and Ti 1.5 eV too high. So a change in the barrier for electrons between insulators was no better than predicting none. Where our DFT code holds a lanthanide's 4f shell in the core, it uses pslibrary's PAW files with an added f projector. That projector was set by agreement with VASP, so a repeat in VASP isn't wholly independent.", "caveats": ["The learned potential treated Tb as Y. DFT has Tb with its 4f shell in the core, so the edges leave out any 4f levels.", "By our own rule, a cell is partly crystallised if its cations' strongest Bragg peak is over half a perfect crystal's. Glassy ones have 0.15 to 0.4 of it, and some lie between.", "The hybrid's gaps of these glasses can miss those of real films by about 2 eV either way. Silica's is 9.9 eV against a measured 8.9 (Afanas'ev and Stesmans, 2000), and MgO's barriers on GaN are 2.3 eV for holes and 0.1 for electrons, against a measured 1.2 and 2.8 (Supardan and colleagues, 2019)."], "quench_ps": 13.8, "partly_crystallised": false, "strongest_bragg_peak_of_the_cations": 0.355, "barriers_ev": {"electrons": 0.074, "holes": 2.533}, "r2scan_gap_at_one_k_point_ev": 1.058, "largest_force_left_ev_angstrom": 0.063, "structure_from_learned_potential": {"lattice_angstrom": [[9.228, 5.328, 0.0], [-9.228, 5.328, 0.0], [0.0, 0.0, 45.7]], "sites_fractional": [["Si", 0.0053, 0.5039, 0.6016], ["Si", 0.1712, 0.8359, 0.6005], ["Si", 0.9993, 0.004, 0.5999], ["Si", 0.1664, 0.3369, 0.599], ["Si", 0.3361, 0.6736, 0.599], ["Si", 0.3281, 0.166, 0.5998], ["Si", 0.4977, 0.5033, 0.6005], ["Si", 0.6677, 0.842, 0.6], ["Si", 0.5051, 0.0099, 0.5983], ["Si", 0.6668, 0.3375, 0.6011], ["Si", 0.8333, 0.673, 0.6014], ["Si", 0.8314, 0.1719, 0.6001], ["C", 0.1676, 0.6695, 0.586], ["C", 0.3332, 0.0028, 0.5856], ["C", 0.1651, 0.1695, 0.5856], ["C", 0.3335, 0.5041, 0.586], ["C", 0.5015, 0.8393, 0.5853], ["C", 0.4983, 0.3354, 0.5871], ["C", 0.6662, 0.6705, 0.5869], ["C", 0.8344, 0.0053, 0.5859], ["C", 0.6694, 0.1752, 0.5852], ["C", 0.8358, 0.5052, 0.5879], ["C", 0.002, 0.8367, 0.5873], ["C", 0.0003, 0.3372, 0.5861], ["Si", 0.1664, 0.667, 0.5448], ["Si", 0.333, 0.0002, 0.5446], ["Si", 0.1661, 0.1669, 0.5445], ["Si", 0.3334, 0.5006, 0.5446], ["Si", 0.5003, 0.8342, 0.5445], ["Si", 0.4998, 0.3336, 0.5452], ["Si", 0.6666, 0.6671, 0.5452], ["Si", 0.8335, 0.001, 0.5448], ["Si", 0.6675, 0.1686, 0.5445], ["Si", 0.8339, 0.5009, 0.5456], ["Si", 0.0002, 0.8336, 0.5452], ["Si", 0.9998, 0.3341, 0.5448], ["C", 0.1667, 0.5, 0.5309], ["C", 0.3333, 0.8333, 0.5309], ["C", 0.1667, 1.0, 0.5309], ["C", 0.3333, 0.3333, 0.5309], ["C", 0.5, 0.6667, 0.5309], ["C", 0.5, 0.1667, 0.5309], ["C", 0.6667, 0.5, 0.5309], ["C", 0.8333, 0.8333, 0.5309], ["C", 0.6667, 1.0, 0.5309], ["C", 0.8333, 0.3333, 0.5309], ["C", 0.0, 0.6667, 0.5309], ["C", 0.0, 0.1667, 0.5309], ["Si", 0.1667, 0.5, 0.4895], ["Si", 0.3333, 0.8333, 0.4895], ["Si", 0.1667, 1.0, 0.4895], ["Si", 0.3333, 0.3333, 0.4895], ["Si", 0.5, 0.6667, 0.4895], ["Si", 0.5, 0.1667, 0.4895], ["Si", 0.6667, 0.5, 0.4895], ["Si", 0.8333, 0.8333, 0.4895], ["Si", 0.6667, 1.0, 0.4895], ["Si", 0.8333, 0.3333, 0.4895], ["Si", 0.0, 0.6667, 0.4895], ["Si", 0.0, 0.1667, 0.4895], ["C", 0.1667, 0.6667, 0.4757], ["C", 0.3333, 0.0, 0.4757], ["C", 0.1667, 0.1667, 0.4757], ["C", 0.3333, 0.5, 0.4757], ["C", 0.5, 0.8333, 0.4757], ["C", 0.5, 0.3333, 0.4757], ["C", 0.6667, 0.6667, 0.4757], ["C", 0.8333, 0.0, 0.4757], ["C", 0.6667, 0.1667, 0.4757], ["C", 0.8333, 0.5, 0.4757], ["C", 0.0, 0.8333, 0.4757], ["C", 0.0, 0.3333, 0.4757], ["Si", 0.1667, 0.6667, 0.4344], ["Si", 0.3333, 0.0, 0.4344], ["Si", 0.1667, 0.1667, 0.4344], ["Si", 0.3333, 0.5, 0.4344], ["Si", 0.5, 0.8333, 0.4344], ["Si", 0.5, 0.3333, 0.4344], ["Si", 0.6667, 0.6667, 0.4344], ["Si", 0.8333, 0.0, 0.4344], ["Si", 0.6667, 0.1667, 0.4344], ["Si", 0.8333, 0.5, 0.4344], ["Si", 0.0, 0.8333, 0.4344], ["Si", 0.0, 0.3333, 0.4344], ["C", 1.0, 0.5, 0.4207], ["C", 0.1667, 0.8333, 0.4207], ["C", 0.0, 0.0, 0.4207], ["C", 0.1667, 0.3333, 0.4207], ["C", 0.3333, 0.6667, 0.4207], ["C", 0.3333, 0.1667, 0.4207], ["C", 0.5, 0.5, 0.4207], ["C", 0.6667, 0.8333, 0.4207], ["C", 0.5, 1.0, 0.4207], ["C", 0.6667, 0.3333, 0.4207], ["C", 0.8333, 0.6667, 0.4207], ["C", 0.8333, 0.1667, 0.4207], ["Si", 1.0, 0.5, 0.3793], ["Si", 0.1667, 0.8333, 0.3793], ["Si", 0.0, 0.0, 0.3793], ["Si", 0.1667, 0.3333, 0.3793], ["Si", 0.3333, 0.6667, 0.3793], ["Si", 0.3333, 0.1667, 0.3793], ["Si", 0.5, 0.5, 0.3793], ["Si", 0.6667, 0.8333, 0.3793], ["Si", 0.5, 1.0, 0.3793], ["Si", 0.6667, 0.3333, 0.3793], ["Si", 0.8333, 0.6667, 0.3793], ["Si", 0.8333, 0.1667, 0.3793], ["C", 0.1667, 0.6667, 0.3655], ["C", 0.3333, 0.0, 0.3655], ["C", 0.1667, 0.1667, 0.3655], ["C", 0.3333, 0.5, 0.3655], ["C", 0.5, 0.8333, 0.3655], ["C", 0.5, 0.3333, 0.3655], ["C", 0.6667, 0.6667, 0.3655], ["C", 0.8333, 0.0, 0.3655], ["C", 0.6667, 0.1667, 0.3655], ["C", 0.8333, 0.5, 0.3655], ["C", 0.0, 0.8333, 0.3655], ["C", 0.0, 0.3333, 0.3655], ["H", 0.1667, 0.6667, 0.3421], ["H", 0.3333, 0.0, 0.3421], ["H", 0.1667, 0.1667, 0.3421], ["H", 0.3333, 0.5, 0.3421], ["H", 0.5, 0.8333, 0.3421], ["H", 0.5, 0.3333, 0.3421], ["H", 0.6667, 0.6667, 0.3421], ["H", 0.8333, 0.0, 0.3421], ["H", 0.6667, 0.1667, 0.3421], ["H", 0.8333, 0.5, 0.3421], ["H", 0.0, 0.8333, 0.3421], ["H", 0.0, 0.3333, 0.3421], ["Si", 0.9984, 0.4991, 0.0044], ["Si", 0.1634, 0.8301, 0.0005], ["Si", 0.9988, 0.999, 0.9979], ["Si", 0.1656, 0.3343, 0.9988], ["Si", 0.3379, 0.6653, 0.9984], ["Si", 0.3348, 0.1661, 0.9978], ["Si", 0.5007, 0.4959, 0.0014], ["Si", 0.6639, 0.8301, 0.999], ["Si", 0.4954, 0.9985, 0.9999], ["Si", 0.6664, 0.3323, 0.0009], ["Si", 0.8308, 0.6628, 0.0007], ["Si", 0.8269, 0.1635, 0.9986], ["C", 0.1693, 0.665, 0.0136], ["C", 0.3294, 0.9983, 0.0138], ["C", 0.1658, 0.1662, 0.0121], ["C", 0.3319, 0.4983, 0.0136], ["C", 0.499, 0.8325, 0.0136], ["C", 0.4984, 0.3291, 0.0145], ["C", 0.6659, 0.6659, 0.0144], ["C", 0.8325, 0.9992, 0.0124], ["C", 0.664, 0.1636, 0.0141], ["C", 0.833, 0.4989, 0.0153], ["C", 0.9982, 0.8333, 0.0136], ["C", 0.9966, 0.3297, 0.0134], ["Si", 0.1677, 0.6667, 0.0553], ["Si", 0.3328, 0.0004, 0.0548], ["Si", 0.1669, 0.1665, 0.0541], ["Si", 0.333, 0.4998, 0.0548], ["Si", 0.4999, 0.833, 0.0547], ["Si", 0.4992, 0.3319, 0.0551], ["Si", 0.6666, 0.667, 0.0551], ["Si", 0.8331, 0.9997, 0.0542], ["Si", 0.666, 0.1655, 0.055], ["Si", 0.8332, 0.4999, 0.056], ["Si", 0.9997, 0.8343, 0.0548], ["Si", 0.9993, 0.3322, 0.0552], ["C", 0.1667, 0.5, 0.0688], ["C", 0.3333, 0.8333, 0.0688], ["C", 0.1667, 1.0, 0.0688], ["C", 0.3333, 0.3333, 0.0688], ["C", 0.5, 0.6667, 0.0688], ["C", 0.5, 0.1667, 0.0688], ["C", 0.6667, 0.5, 0.0688], ["C", 0.8333, 0.8333, 0.0688], ["C", 0.6667, 1.0, 0.0688], ["C", 0.8333, 0.3333, 0.0688], ["C", 0.0, 0.6667, 0.0688], ["C", 0.0, 0.1667, 0.0688], ["Si", 0.1667, 0.5, 0.1102], ["Si", 0.3333, 0.8333, 0.1102], ["Si", 0.1667, 1.0, 0.1102], ["Si", 0.3333, 0.3333, 0.1102], ["Si", 0.5, 0.6667, 0.1102], ["Si", 0.5, 0.1667, 0.1102], ["Si", 0.6667, 0.5, 0.1102], ["Si", 0.8333, 0.8333, 0.1102], ["Si", 0.6667, 1.0, 0.1102], ["Si", 0.8333, 0.3333, 0.1102], ["Si", 0.0, 0.6667, 0.1102], ["Si", 0.0, 0.1667, 0.1102], ["C", 0.1667, 0.6667, 0.124], ["C", 0.3333, 0.0, 0.124], ["C", 0.1667, 0.1667, 0.124], ["C", 0.3333, 0.5, 0.124], ["C", 0.5, 0.8333, 0.124], ["C", 0.5, 0.3333, 0.124], ["C", 0.6667, 0.6667, 0.124], ["C", 0.8333, 0.0, 0.124], ["C", 0.6667, 0.1667, 0.124], ["C", 0.8333, 0.5, 0.124], ["C", 0.0, 0.8333, 0.124], ["C", 0.0, 0.3333, 0.124], ["Si", 0.1667, 0.6667, 0.1653], ["Si", 0.3333, 0.0, 0.1653], ["Si", 0.1667, 0.1667, 0.1653], ["Si", 0.3333, 0.5, 0.1653], ["Si", 0.5, 0.8333, 0.1653], ["Si", 0.5, 0.3333, 0.1653], ["Si", 0.6667, 0.6667, 0.1653], ["Si", 0.8333, 0.0, 0.1653], ["Si", 0.6667, 0.1667, 0.1653], ["Si", 0.8333, 0.5, 0.1653], ["Si", 0.0, 0.8333, 0.1653], ["Si", 0.0, 0.3333, 0.1653], ["C", 1.0, 0.5, 0.1789], ["C", 0.1667, 0.8333, 0.1789], ["C", 0.0, 0.0, 0.1789], ["C", 0.1667, 0.3333, 0.1789], ["C", 0.3333, 0.6667, 0.1789], ["C", 0.3333, 0.1667, 0.1789], ["C", 0.5, 0.5, 0.1789], ["C", 0.6667, 0.8333, 0.1789], ["C", 0.5, 1.0, 0.1789], ["C", 0.6667, 0.3333, 0.1789], ["C", 0.8333, 0.6667, 0.1789], ["C", 0.8333, 0.1667, 0.1789], ["Si", 1.0, 0.5, 0.2204], ["Si", 0.1667, 0.8333, 0.2204], ["Si", 0.0, 0.0, 0.2204], ["Si", 0.1667, 0.3333, 0.2204], ["Si", 0.3333, 0.6667, 0.2204], ["Si", 0.3333, 0.1667, 0.2204], ["Si", 0.5, 0.5, 0.2204], ["Si", 0.6667, 0.8333, 0.2204], ["Si", 0.5, 1.0, 0.2204], ["Si", 0.6667, 0.3333, 0.2204], ["Si", 0.8333, 0.6667, 0.2204], ["Si", 0.8333, 0.1667, 0.2204], ["C", 0.1667, 0.6667, 0.2342], ["C", 0.3333, 0.0, 0.2342], ["C", 0.1667, 0.1667, 0.2342], ["C", 0.3333, 0.5, 0.2342], ["C", 0.5, 0.8333, 0.2342], ["C", 0.5, 0.3333, 0.2342], ["C", 0.6667, 0.6667, 0.2342], ["C", 0.8333, 0.0, 0.2342], ["C", 0.6667, 0.1667, 0.2342], ["C", 0.8333, 0.5, 0.2342], ["C", 0.0, 0.8333, 0.2342], ["C", 0.0, 0.3333, 0.2342], ["H", 0.1667, 0.6667, 0.2576], ["H", 0.3333, 0.0, 0.2576], ["H", 0.1667, 0.1667, 0.2576], ["H", 0.3333, 0.5, 0.2576], ["H", 0.5, 0.8333, 0.2576], ["H", 0.5, 0.3333, 0.2576], ["H", 0.6667, 0.6667, 0.2576], ["H", 0.8333, 0.0, 0.2576], ["H", 0.6667, 0.1667, 0.2576], ["H", 0.8333, 0.5, 0.2576], ["H", 0.0, 0.8333, 0.2576], ["H", 0.0, 0.3333, 0.2576], ["O", 0.3688, 0.9042, 0.8509], ["O", 0.1441, 0.6876, 0.7806], ["Tb", 0.427, 0.1091, 0.7341], ["O", 0.7903, 0.3501, 0.9112], ["Tb", 0.03, 0.6397, 0.7373], ["O", 0.5637, 0.9706, 0.9127], ["Tb", 0.5961, 0.5183, 0.8149], ["O", 0.474, 0.3262, 0.7335], ["O", 0.627, 0.091, 0.7221], ["O", 0.3388, 0.1693, 0.9621], ["O", 0.4956, 0.7779, 0.7678], ["Tb", 0.2538, 0.1279, 0.7949], ["O", 0.3382, 0.6815, 0.6348], ["O", 0.9827, 0.0581, 0.8084], ["Tb", 0.7573, 0.7578, 0.8661], ["Tb", 0.589, 0.0371, 0.8656], ["O", 0.8295, 0.679, 0.6379], ["Tb", 0.7715, 0.988, 0.9273], ["O", 0.4875, 0.5021, 0.6368], ["Tb", 0.9886, 0.1779, 0.6618], ["O", 0.1363, 0.2652, 0.7787], ["O", 0.759, 0.7726, 0.9139], ["Tb", 0.2351, 0.2912, 0.7286], ["O", 0.6556, 0.5067, 0.6845], ["O", 0.6474, 0.5057, 0.8643], ["O", 0.3108, 0.1559, 0.6354], ["Tb", 0.2588, 0.5113, 0.668], ["O", 0.9865, 0.2793, 0.8155], ["O", 0.7852, 0.4773, 0.8132], ["Tb", 0.4179, 0.3195, 0.8718], ["O", 0.3045, 0.6252, 0.8231], ["B", 0.4553, 0.6302, 0.7642], ["Tb", 0.6756, 0.5414, 0.7306], ["Tb", 0.8571, 0.268, 0.7267], ["O", 0.1971, 0.0746, 0.7477], ["O", 0.9857, 0.193, 0.9132], ["Tb", 0.9643, 0.718, 0.8073], ["O", 0.9603, 0.7273, 0.8607], ["Tb", 0.1984, 0.2095, 0.9313], ["Tb", 0.7594, 0.2601, 0.8046], ["O", 0.7843, 0.986, 0.8715], ["Tb", 0.9712, 0.803, 0.9361], ["O", 0.6277, 0.0134, 0.8132], ["O", 0.5641, 0.5987, 0.7698], ["B", 0.3813, 0.6346, 0.8479], ["O", 0.1542, 0.8119, 0.9653], ["O", 0.1696, 0.1438, 0.8735], ["Tb", 0.6422, 0.6912, 0.6653], ["Tb", 0.3923, 0.8796, 0.6626], ["Tb", 0.1501, 0.486, 0.7897], ["O", 0.8464, 0.4623, 0.7138], ["O", 0.4692, 0.1621, 0.8876], ["Tb", 0.8482, 0.5142, 0.6637], ["O", 0.5023, 0.4915, 0.9666], ["O", 0.3409, 0.3909, 0.6889], ["O", 0.729, 0.7672, 0.7117], ["Tb", 0.3186, 0.8264, 0.9331], ["O", 0.8921, 0.7033, 0.7582], ["O", 0.0577, 0.4391, 0.8732], ["Tb", 0.4687, 0.3084, 0.6659], ["O", 0.1866, 0.838, 0.6367], ["O", 0.669, 0.8505, 0.6353], ["O", 0.8329, 0.6506, 0.966], ["O", 0.3507, 0.6707, 0.9626], ["Tb", 0.1916, 0.9393, 0.8659], ["O", 0.8292, 0.1759, 0.6355], ["Tb", 0.9754, 0.3719, 0.9347], ["O", 0.1639, 0.3386, 0.6352], ["O", 0.5212, 0.6626, 0.8462], ["O", 0.0585, 0.3514, 0.6997], ["Tb", 0.1378, 0.9652, 0.6677], ["B", 0.0301, 0.1957, 0.7996], ["O", 0.8238, 0.1677, 0.9628], ["O", 0.3579, 0.0516, 0.6875], ["O", 0.9281, 0.3828, 0.7665], ["Tb", 0.9868, 0.1911, 0.8646], ["O", 0.7811, 0.7532, 0.8167], ["Tb", 0.3634, 0.8717, 0.8045], ["O", 0.1522, 0.3373, 0.9632], ["Tb", 0.5716, 0.1909, 0.9323], ["O", 0.6656, 0.3467, 0.6374], ["O", 0.1608, 0.5923, 0.9143], ["O", 0.0157, 0.507, 0.6376], ["Tb", 0.8325, 0.4623, 0.8692], ["O", 0.6765, 0.339, 0.9663], ["O", 0.4302, 0.0808, 0.7818], ["O", 0.9991, 0.9955, 0.9612], ["Tb", 0.7353, 0.9065, 0.7952], ["O", 0.6575, 0.8257, 0.9635], ["O", 0.1751, 0.8926, 0.9114], ["Tb", 0.9597, 0.9166, 0.7315], ["O", 0.3735, 0.4036, 0.9114], ["O", 0.519, 0.0277, 0.6333], ["B", 0.1766, 0.5489, 0.8868], ["O", 0.1695, 0.9201, 0.8157], ["O", 0.3993, 0.3154, 0.8225], ["Tb", 0.6075, 0.8766, 0.7255], ["O", 0.8177, 0.0029, 0.7516], ["O", 0.3191, 0.6154, 0.8759], ["O", 0.0031, 0.0098, 0.636], ["O", 0.0467, 0.791, 0.7033], ["O", 0.4816, 0.0004, 0.9646], ["O", 0.0567, 0.0821, 0.6975], ["Tb", 0.5083, 0.6176, 0.9336], ["O", 0.3197, 0.5286, 0.755], ["O", 0.4546, 0.7417, 0.69], ["O", 0.7633, 0.2518, 0.8507]]}, "structure_after_r2scan": {"lattice_angstrom": [[9.228, 5.328, 0.0], [-9.228, 5.328, 0.0], [0.0, 0.0, 45.7]], "sites_fractional": [["Si", 0.0053, 0.5018, 0.6005], ["Si", 0.172, 0.8341, 0.5999], ["Si", 0.9992, 0.0019, 0.5995], ["Si", 0.1662, 0.3351, 0.5983], ["Si", 0.3348, 0.6708, 0.5986], ["Si", 0.3267, 0.1632, 0.5992], ["Si", 0.4969, 0.5012, 0.6006], ["Si", 0.6664, 0.8405, 0.6001], ["Si", 0.5049, 0.0094, 0.598], ["Si", 0.6696, 0.337, 0.6003], ["Si", 0.8351, 0.671, 0.6008], ["Si", 0.8318, 0.1699, 0.5998], ["C", 0.1676, 0.668, 0.5855], ["C", 0.3334, 0.0015, 0.5852], ["C", 0.1646, 0.1678, 0.5852], ["C", 0.3337, 0.5024, 0.5858], ["C", 0.5008, 0.8381, 0.5854], ["C", 0.4987, 0.3339, 0.5874], ["C", 0.6664, 0.6691, 0.5874], ["C", 0.8338, 0.0029, 0.586], ["C", 0.6701, 0.1737, 0.585], ["C", 0.8365, 0.5043, 0.5871], ["C", 0.0027, 0.8355, 0.5871], ["C", 0.0001, 0.335, 0.5856], ["Si", 0.1666, 0.6668, 0.5445], ["Si", 0.333, 0.9999, 0.5444], ["Si", 0.1659, 0.1666, 0.5443], ["Si", 0.3335, 0.5004, 0.5445], ["Si", 0.5002, 0.8341, 0.5445], ["Si", 0.4998, 0.3333, 0.5452], ["Si", 0.6665, 0.6669, 0.5453], ["Si", 0.8334, 0.0006, 0.5448], ["Si", 0.6676, 0.1683, 0.5443], ["Si", 0.8341, 0.5007, 0.5452], ["Si", 0.0005, 0.8334, 0.5451], ["Si", 0.9997, 0.3335, 0.5446], ["C", 0.1667, 0.5, 0.5309], ["C", 0.3333, 0.8333, 0.5309], ["C", 0.1667, 1.0, 0.5309], ["C", 0.3333, 0.3333, 0.5309], ["C", 0.5, 0.6667, 0.5309], ["C", 0.5, 0.1667, 0.5309], ["C", 0.6667, 0.5, 0.5309], ["C", 0.8333, 0.8333, 0.5309], ["C", 0.6667, 1.0, 0.5309], ["C", 0.8333, 0.3333, 0.5309], ["C", 0.0, 0.6667, 0.5309], ["C", 0.0, 0.1667, 0.5309], ["Si", 0.1667, 0.5, 0.4895], ["Si", 0.3333, 0.8333, 0.4895], ["Si", 0.1667, 1.0, 0.4895], ["Si", 0.3333, 0.3333, 0.4895], ["Si", 0.5, 0.6667, 0.4895], ["Si", 0.5, 0.1667, 0.4895], ["Si", 0.6667, 0.5, 0.4895], ["Si", 0.8333, 0.8333, 0.4895], ["Si", 0.6667, 1.0, 0.4895], ["Si", 0.8333, 0.3333, 0.4895], ["Si", 0.0, 0.6667, 0.4895], ["Si", 0.0, 0.1667, 0.4895], ["C", 0.1667, 0.6667, 0.4757], ["C", 0.3333, 0.0, 0.4757], ["C", 0.1667, 0.1667, 0.4757], ["C", 0.3333, 0.5, 0.4757], ["C", 0.5, 0.8333, 0.4757], ["C", 0.5, 0.3333, 0.4757], ["C", 0.6667, 0.6667, 0.4757], ["C", 0.8333, 0.0, 0.4757], ["C", 0.6667, 0.1667, 0.4757], ["C", 0.8333, 0.5, 0.4757], ["C", 0.0, 0.8333, 0.4757], ["C", 0.0, 0.3333, 0.4757], ["Si", 0.1667, 0.6667, 0.4344], ["Si", 0.3333, 0.0, 0.4344], ["Si", 0.1667, 0.1667, 0.4344], ["Si", 0.3333, 0.5, 0.4344], ["Si", 0.5, 0.8333, 0.4344], ["Si", 0.5, 0.3333, 0.4344], ["Si", 0.6667, 0.6667, 0.4344], ["Si", 0.8333, 0.0, 0.4344], ["Si", 0.6667, 0.1667, 0.4344], ["Si", 0.8333, 0.5, 0.4344], ["Si", 0.0, 0.8333, 0.4344], ["Si", 0.0, 0.3333, 0.4344], ["C", 1.0, 0.5, 0.4207], ["C", 0.1667, 0.8333, 0.4207], ["C", 0.0, 0.0, 0.4207], ["C", 0.1667, 0.3333, 0.4207], ["C", 0.3333, 0.6667, 0.4207], ["C", 0.3333, 0.1667, 0.4207], ["C", 0.5, 0.5, 0.4207], ["C", 0.6667, 0.8333, 0.4207], ["C", 0.5, 1.0, 0.4207], ["C", 0.6667, 0.3333, 0.4207], ["C", 0.8333, 0.6667, 0.4207], ["C", 0.8333, 0.1667, 0.4207], ["Si", 1.0, 0.5, 0.3793], ["Si", 0.1667, 0.8333, 0.3793], ["Si", 0.0, 0.0, 0.3793], ["Si", 0.1667, 0.3333, 0.3793], ["Si", 0.3333, 0.6667, 0.3793], ["Si", 0.3333, 0.1667, 0.3793], ["Si", 0.5, 0.5, 0.3793], ["Si", 0.6667, 0.8333, 0.3793], ["Si", 0.5, 1.0, 0.3793], ["Si", 0.6667, 0.3333, 0.3793], ["Si", 0.8333, 0.6667, 0.3793], ["Si", 0.8333, 0.1667, 0.3793], ["C", 0.1667, 0.6667, 0.3655], ["C", 0.3333, 0.0, 0.3655], ["C", 0.1667, 0.1667, 0.3655], ["C", 0.3333, 0.5, 0.3655], ["C", 0.5, 0.8333, 0.3655], ["C", 0.5, 0.3333, 0.3655], ["C", 0.6667, 0.6667, 0.3655], ["C", 0.8333, 0.0, 0.3655], ["C", 0.6667, 0.1667, 0.3655], ["C", 0.8333, 0.5, 0.3655], ["C", 0.0, 0.8333, 0.3655], ["C", 0.0, 0.3333, 0.3655], ["H", 0.1667, 0.6667, 0.3421], ["H", 0.3333, 0.0, 0.3421], ["H", 0.1667, 0.1667, 0.3421], ["H", 0.3333, 0.5, 0.3421], ["H", 0.5, 0.8333, 0.3421], ["H", 0.5, 0.3333, 0.3421], ["H", 0.6667, 0.6667, 0.3421], ["H", 0.8333, 0.0, 0.3421], ["H", 0.6667, 0.1667, 0.3421], ["H", 0.8333, 0.5, 0.3421], ["H", 0.0, 0.8333, 0.3421], ["H", 0.0, 0.3333, 0.3421], ["Si", 0.9986, 0.499, 0.009], ["Si", 0.1641, 0.8294, 0.0004], ["Si", 0.9988, 0.9977, 0.9979], ["Si", 0.1677, 0.333, 0.9988], ["Si", 0.3385, 0.6631, 0.9987], ["Si", 0.3357, 0.1644, 0.998], ["Si", 0.5012, 0.4944, 0.001], ["Si", 0.6639, 0.8283, 0.999], ["Si", 0.4952, 0.9962, 0.9998], ["Si", 0.667, 0.3301, 0.0004], ["Si", 0.8314, 0.6612, 0.0006], ["Si", 0.825, 0.16, 0.9985], ["C", 0.1697, 0.6641, 0.0137], ["C", 0.3299, 0.9967, 0.0137], ["C", 0.1663, 0.165, 0.0118], ["C", 0.3327, 0.4966, 0.0136], ["C", 0.4991, 0.831, 0.0134], ["C", 0.4999, 0.3283, 0.0141], ["C", 0.6664, 0.6642, 0.014], ["C", 0.8326, 0.9977, 0.0122], ["C", 0.6638, 0.1619, 0.0138], ["C", 0.8318, 0.497, 0.0156], ["C", 0.9986, 0.832, 0.0133], ["C", 0.9968, 0.3289, 0.0125], ["Si", 0.1683, 0.6672, 0.0559], ["Si", 0.3327, 0.0002, 0.0547], ["Si", 0.1673, 0.1662, 0.054], ["Si", 0.3336, 0.4995, 0.0548], ["Si", 0.5001, 0.8328, 0.0546], ["Si", 0.4994, 0.3315, 0.0549], ["Si", 0.6668, 0.6669, 0.0549], ["Si", 0.8327, 0.9991, 0.0542], ["Si", 0.6654, 0.1648, 0.0548], ["Si", 0.8321, 0.4995, 0.0565], ["Si", 0.9997, 0.8343, 0.0547], ["Si", 0.9991, 0.3318, 0.0557], ["C", 0.1667, 0.5, 0.0688], ["C", 0.3333, 0.8333, 0.0688], ["C", 0.1667, 1.0, 0.0688], ["C", 0.3333, 0.3333, 0.0688], ["C", 0.5, 0.6667, 0.0688], ["C", 0.5, 0.1667, 0.0688], ["C", 0.6667, 0.5, 0.0688], ["C", 0.8333, 0.8333, 0.0688], ["C", 0.6667, 1.0, 0.0688], ["C", 0.8333, 0.3333, 0.0688], ["C", 0.0, 0.6667, 0.0688], ["C", 0.0, 0.1667, 0.0688], ["Si", 0.1667, 0.5, 0.1102], ["Si", 0.3333, 0.8333, 0.1102], ["Si", 0.1667, 1.0, 0.1102], ["Si", 0.3333, 0.3333, 0.1102], ["Si", 0.5, 0.6667, 0.1102], ["Si", 0.5, 0.1667, 0.1102], ["Si", 0.6667, 0.5, 0.1102], ["Si", 0.8333, 0.8333, 0.1102], ["Si", 0.6667, 1.0, 0.1102], ["Si", 0.8333, 0.3333, 0.1102], ["Si", 0.0, 0.6667, 0.1102], ["Si", 0.0, 0.1667, 0.1102], ["C", 0.1667, 0.6667, 0.124], ["C", 0.3333, 0.0, 0.124], ["C", 0.1667, 0.1667, 0.124], ["C", 0.3333, 0.5, 0.124], ["C", 0.5, 0.8333, 0.124], ["C", 0.5, 0.3333, 0.124], ["C", 0.6667, 0.6667, 0.124], ["C", 0.8333, 0.0, 0.124], ["C", 0.6667, 0.1667, 0.124], ["C", 0.8333, 0.5, 0.124], ["C", 0.0, 0.8333, 0.124], ["C", 0.0, 0.3333, 0.124], ["Si", 0.1667, 0.6667, 0.1653], ["Si", 0.3333, 0.0, 0.1653], ["Si", 0.1667, 0.1667, 0.1653], ["Si", 0.3333, 0.5, 0.1653], ["Si", 0.5, 0.8333, 0.1653], ["Si", 0.5, 0.3333, 0.1653], ["Si", 0.6667, 0.6667, 0.1653], ["Si", 0.8333, 0.0, 0.1653], ["Si", 0.6667, 0.1667, 0.1653], ["Si", 0.8333, 0.5, 0.1653], ["Si", 0.0, 0.8333, 0.1653], ["Si", 0.0, 0.3333, 0.1653], ["C", 1.0, 0.5, 0.1789], ["C", 0.1667, 0.8333, 0.1789], ["C", 0.0, 0.0, 0.1789], ["C", 0.1667, 0.3333, 0.1789], ["C", 0.3333, 0.6667, 0.1789], ["C", 0.3333, 0.1667, 0.1789], ["C", 0.5, 0.5, 0.1789], ["C", 0.6667, 0.8333, 0.1789], ["C", 0.5, 1.0, 0.1789], ["C", 0.6667, 0.3333, 0.1789], ["C", 0.8333, 0.6667, 0.1789], ["C", 0.8333, 0.1667, 0.1789], ["Si", 1.0, 0.5, 0.2204], ["Si", 0.1667, 0.8333, 0.2204], ["Si", 0.0, 0.0, 0.2204], ["Si", 0.1667, 0.3333, 0.2204], ["Si", 0.3333, 0.6667, 0.2204], ["Si", 0.3333, 0.1667, 0.2204], ["Si", 0.5, 0.5, 0.2204], ["Si", 0.6667, 0.8333, 0.2204], ["Si", 0.5, 1.0, 0.2204], ["Si", 0.6667, 0.3333, 0.2204], ["Si", 0.8333, 0.6667, 0.2204], ["Si", 0.8333, 0.1667, 0.2204], ["C", 0.1667, 0.6667, 0.2342], ["C", 0.3333, 0.0, 0.2342], ["C", 0.1667, 0.1667, 0.2342], ["C", 0.3333, 0.5, 0.2342], ["C", 0.5, 0.8333, 0.2342], ["C", 0.5, 0.3333, 0.2342], ["C", 0.6667, 0.6667, 0.2342], ["C", 0.8333, 0.0, 0.2342], ["C", 0.6667, 0.1667, 0.2342], ["C", 0.8333, 0.5, 0.2342], ["C", 0.0, 0.8333, 0.2342], ["C", 0.0, 0.3333, 0.2342], ["H", 0.1667, 0.6667, 0.2576], ["H", 0.3333, 0.0, 0.2576], ["H", 0.1667, 0.1667, 0.2576], ["H", 0.3333, 0.5, 0.2576], ["H", 0.5, 0.8333, 0.2576], ["H", 0.5, 0.3333, 0.2576], ["H", 0.6667, 0.6667, 0.2576], ["H", 0.8333, 0.0, 0.2576], ["H", 0.6667, 0.1667, 0.2576], ["H", 0.8333, 0.5, 0.2576], ["H", 0.0, 0.8333, 0.2576], ["H", 0.0, 0.3333, 0.2576], ["O", 0.3724, 0.8862, 0.8513], ["O", 0.1469, 0.6673, 0.7805], ["Tb", 0.4381, 0.1038, 0.7336], ["O", 0.7945, 0.3346, 0.9095], ["Tb", 0.0332, 0.6208, 0.7367], ["O", 0.5659, 0.9597, 0.913], ["Tb", 0.6057, 0.5026, 0.814], ["O", 0.4794, 0.3202, 0.7386], ["O", 0.6328, 0.0795, 0.7194], ["O", 0.3403, 0.1648, 0.9621], ["O", 0.4869, 0.7692, 0.7666], ["Tb", 0.265, 0.1157, 0.7935], ["O", 0.3362, 0.675, 0.6344], ["O", 0.9855, 0.0237, 0.8028], ["Tb", 0.7635, 0.7452, 0.8659], ["Tb", 0.5937, 0.0227, 0.8657], ["O", 0.8348, 0.6755, 0.6376], ["Tb", 0.7763, 0.9812, 0.9273], ["O", 0.4854, 0.4985, 0.6372], ["Tb", 0.9927, 0.1768, 0.6612], ["O", 0.1379, 0.2437, 0.7769], ["O", 0.7582, 0.7624, 0.9141], ["Tb", 0.2371, 0.2748, 0.7282], ["O", 0.6567, 0.4946, 0.6846], ["O", 0.6523, 0.4931, 0.8631], ["O", 0.305, 0.1486, 0.6347], ["Tb", 0.2788, 0.504, 0.6679], ["O", 0.9811, 0.2413, 0.8135], ["O", 0.7934, 0.4591, 0.8137], ["Tb", 0.4199, 0.3101, 0.8714], ["O", 0.3126, 0.6119, 0.8223], ["B", 0.4569, 0.6241, 0.7649], ["Tb", 0.6802, 0.5314, 0.7304], ["Tb", 0.8645, 0.2516, 0.7262], ["O", 0.2076, 0.0569, 0.7463], ["O", 0.9908, 0.1922, 0.9128], ["Tb", 0.9739, 0.7061, 0.8072], ["O", 0.9673, 0.7168, 0.8595], ["Tb", 0.2034, 0.2065, 0.9315], ["Tb", 0.7589, 0.2348, 0.8034], ["O", 0.7897, 0.975, 0.8727], ["Tb", 0.9725, 0.8008, 0.9365], ["O", 0.6293, 0.9899, 0.8139], ["O", 0.5778, 0.6111, 0.7708], ["B", 0.3923, 0.6252, 0.8468], ["O", 0.1563, 0.8079, 0.9652], ["O", 0.1717, 0.1344, 0.8734], ["Tb", 0.6559, 0.6869, 0.6639], ["Tb", 0.3961, 0.8711, 0.6616], ["Tb", 0.1505, 0.4631, 0.7904], ["O", 0.8441, 0.4442, 0.7144], ["O", 0.4697, 0.1488, 0.8867], ["Tb", 0.8584, 0.5121, 0.6641], ["O", 0.5009, 0.4873, 0.9661], ["O", 0.3445, 0.3641, 0.6883], ["O", 0.7359, 0.7594, 0.7111], ["Tb", 0.3205, 0.8201, 0.933], ["O", 0.8965, 0.6874, 0.758], ["O", 0.0705, 0.4376, 0.8689], ["Tb", 0.476, 0.2902, 0.664], ["O", 0.1897, 0.8349, 0.6361], ["O", 0.6632, 0.8474, 0.6356], ["O", 0.837, 0.6429, 0.966], ["O", 0.3468, 0.6641, 0.9628], ["Tb", 0.2002, 0.9319, 0.8654], ["O", 0.8308, 0.1729, 0.6353], ["Tb", 0.979, 0.3637, 0.9349], ["O", 0.1656, 0.3346, 0.6345], ["O", 0.5337, 0.6586, 0.8442], ["O", 0.0718, 0.3516, 0.7002], ["Tb", 0.1388, 0.9594, 0.6672], ["B", 0.0284, 0.1633, 0.7966], ["O", 0.8233, 0.1632, 0.9624], ["O", 0.362, 0.0502, 0.687], ["O", 0.9301, 0.3651, 0.7665], ["Tb", 0.9871, 0.1835, 0.8642], ["O", 0.7878, 0.7348, 0.8167], ["Tb", 0.3683, 0.8551, 0.8041], ["O", 0.1536, 0.3346, 0.9631], ["Tb", 0.5773, 0.1838, 0.9322], ["O", 0.6757, 0.349, 0.6365], ["O", 0.1665, 0.5796, 0.9122], ["O", 0.0149, 0.5026, 0.6363], ["Tb", 0.8403, 0.451, 0.8672], ["O", 0.6862, 0.3383, 0.9658], ["O", 0.4477, 0.0727, 0.7817], ["O", 0.9983, 0.9936, 0.9608], ["Tb", 0.7265, 0.8745, 0.7938], ["O", 0.6578, 0.8216, 0.9635], ["O", 0.1729, 0.8777, 0.9106], ["Tb", 0.9633, 0.9047, 0.7325], ["O", 0.378, 0.3978, 0.9109], ["O", 0.5167, 0.0304, 0.6331], ["B", 0.1864, 0.5403, 0.8847], ["O", 0.1835, 0.9084, 0.8148], ["O", 0.4013, 0.3043, 0.8223], ["Tb", 0.6083, 0.8638, 0.7246], ["O", 0.8159, 0.9903, 0.7513], ["O", 0.3315, 0.6034, 0.875], ["O", 0.0022, 0.0054, 0.6359], ["O", 0.0452, 0.7718, 0.7021], ["O", 0.4825, 0.9962, 0.9644], ["O", 0.0509, 0.0714, 0.6986], ["Tb", 0.5073, 0.6156, 0.9333], ["O", 0.3257, 0.5126, 0.7566], ["O", 0.4553, 0.7256, 0.6896], ["O", 0.7763, 0.2355, 0.85]]}, "definitions": "The barrier for holes is the channel's valence edge less the insulator's, and that for electrons is the insulator's conduction edge less the channel's. By our own rule, the glass's valence edge passes over one filled level for every 20 anions, which in oxides usually puts it 0.2 to 0.7 eV under the highest, and with nitrogen can put it further. Its conduction edge passes over up to as many empty levels that are spread over fewer than ten atoms.", "run_times": ["r²SCAN and HSE06 on the channel's crystal in our DFT code (8 atoms): 8 s on 16 vCPUs (Intel Xeon).", "melt, quench and vibrations of the glass with PET-MAD, 6 runs (100 atoms): 2,449 to 4,213 s each on 4 vCPUs (AMD EPYC).", "r²SCAN relaxation of the glass in our DFT code, 6 runs (100 atoms): 281 to 670 s each on 16 vCPUs (Intel Xeon).", "levels of the glass in our DFT code, once with HSE06 and twice with dielectric-dependent PBE0, 6 runs (100 atoms): 306 to 444 s each on 16 vCPUs (Intel Xeon).", "melt and quench of the insulator on the channel with PET-MAD, 10 runs (275 atoms): 1,214 to 2,626 s each on 16 vCPUs (AMD EPYC).", "r²SCAN relaxation of the stack in our DFT code, 10 runs (371 atoms): 246 to 550 s each on 16 vCPUs (Intel Xeon)."]}